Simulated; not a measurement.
{"formula": "Nb4FeSi", "space_group": "I422", "property": "Bader charges", "method": {"name": "r²SCAN, with Bader's analysis of the density", "program": "our DFT code", "known_error": "In our tests on over 100 crystals, our DFT code's and VASP's mean charges of an element differed by 0.01 e in the median, and by about 0.3 e at most, in perchlorates, where our DFT code's match a calculation with all the electrons."}, "notes": ["A Bader charge is not an oxidation state: in a salt it's usually smaller, and in an alloy it also counts how the atoms share the space.", "Our own script averages the atoms' charges, and gives any maximum of the density on a bond between two like atoms of a non-metal or metalloid to those atoms.", "Electrons between the atoms, as in an electride, count as an atom's unless the density has a maximum there.", "The remaining notes are on the crystal's structure and ground state.", "r²SCAN puts the magnetic metals Cr, Fe and Co too low in energy beside many of their compounds, so one that has been made can seem unstable, most of all where that element is among its competing phases.", "r²SCAN can give a metal moments that are too large, or that the real one lacks, and can choose the wrong order."], "structure": {"cell": {"a": 6.18, "c": 5.079}, "sites": [["Nb", "8j", 0.3386, 0.8386, 0.25], ["Fe", "2a", 0, 0, 0], ["Si", "2b", 0, 0, 0.5]], "relaxed_in": "r²SCAN", "starting_structure": "a calculated one from the Alexandria database"}, "values": {"mean_charges_e": {"Nb": 0.59, "Fe": -0.95, "Si": -1.41}, "mean_basin_volumes_Å3": {"Nb": 16.4, "Fe": 14.6, "Si": 17.0}}, "ground_state": {"method": "r²SCAN", "program": "our DFT code", "energy_above_hull_meV_per_atom": 18, "magnetic_order": "antiferromagnetic"}, "run_times": {"this_property": ["Our DFT code, r²SCAN single point with Bader charges (24 atoms, 256 k-points, spin-polarised): 1.7 min on 16 vCPUs (AMD EPYC)."]}}